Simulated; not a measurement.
{"material": "amorphous SiO₂/largely crystalline HfO₂ with an oxide layer of Ba, at 3.6×10¹⁴ cations/cm²", "family": "thinner and thicker dipole layers between amorphous silica and largely crystalline hafnia", "design": {"dopant": "Ba", "codopant": null, "share": 50, "cations": 4}, "added_cations_1e14_per_cm2": {"Ba": 3.63}, "method": "Learned potentials made this structure. NEP89 quenched the two films, and PET-MAD relaxed them, and then, with every mass set to 25 u, melted the middle of the stack at 5000 K, held it at 3200 K for 4.5 ps, cooled it to 1400 K in 9 ps and then to 100 K, and relaxed it. r²SCAN at 500 eV (PAW, Γ point, dipole correction) then relaxed it for up to 12 steps, towards 0.12 eV/Å. Atoms tagged 0 stayed where the potentials put them, and those tagged 2 moved as one body. The undoped stacks' and crystalline oxides' values were calculated beforehand in the DFT code, with the same PAW files. A threshold shift is the vacuum step of a blank, which is the same stack with a layer of HfO₂, less this stack's. The blank's layer has as many cations as this one. What HSE06 adds to the blank is taken from a blank with eight. No cell was tested for whether bonds still join the silica to the hafnia.", "check_against_measurements": "At this dose the method failed its check. With La, Al and Y, mean shifts from the blank were 0.165 V off, where predicting no shift gives 0.166, though the three came out in the measured order. From the stack with no layer, which wasn't the check's zero, they were 0.05 V off. The measured values were interpolated or scaled from other doses, and the other elements and quantities are unchecked at this one. No measured shift was compared for Ba.", "limits": "There is no silicon channel, gate metal or fixed charge, and the layer was put at the interface by hand. The potentials have no explicit long-range electrostatics. PET-MAD's energies favour large dipoles more than r²SCAN's do, so it probably exaggerates differences between layers. The slab's free faces can set its gap. The melt's height is fixed by an assumed volume for each oxide, which the added thickness mostly repeats.", "note": "This is one small glass. Its step scatters from glass to glass by 0.6 to 1.2 V, depending on the layer, so only the mean of many is a prediction. A state's shares are as the DFT code divides it among the atoms, and another division would give other shares.", "zero_of_the_shifts": "The blank only adds HfO₂ to HfO₂, which should shift nothing, yet its vacuum step lies 0.21 ± 0.05 V from that of the stack with no layer, for an unknown cause. So the zero of these shifts is unsure by about that much, and those from the blank were mostly more negative than the measured ones.", "threshold_shift_of_all_cells_V": {"mean": -0.871, "standard_error": 0.087, "cells": 127, "mean_from_the_stack_with_no_layer": -0.658}, "r2SCAN": {"vacuum_step_hafnia_less_silica_eV": -0.091, "slab_gap_eV": 4.011, "highest_filled_state_shares": {"Si": 0.01, "O": 0.93, "Hf": 0.05, "Ba": 0.02}, "lowest_empty_state_shares": {"Si": 0.25, "O": 0.69, "Hf": 0.01, "Ba": 0.05}, "threshold_shift_V": -0.976, "largest_force_left_eV_per_angstrom": 0.09, "dopants": {"Ba": {"effective_coordination_number": 4.39, "oxygen_bond_angstrom": 2.621, "share_of_its_oxygens_on_Si": 0.43, "share_of_its_oxygens_on_Hf": 0.79}}, "Si_O_Si_bridges": 42, "oxygens_on_one_Si": 12, "O_O_bonds": 0}, "structure_from_the_learned_potentials": {"cell_angstrom": [10.5, 10.5, 28.0], "elements": "Si Si Si O O Si O Si O O O O O Si O Si O Si O O O Si O O Si O O O O O Si Si Si O Si Si O Si O O O O Si O Si O O O O O Si Si O O O Si Si O O O Si O O Si O O O O O O O O Hf O O O Hf O O O O O O O O O O O Hf Hf O O O O Hf O Hf Hf Hf Hf Hf O O O O Hf O Hf O Hf Hf O O O O Hf O O Hf O Hf Hf Hf O O Hf Hf O Hf Hf O O O O Hf O O O O O O O O O Ba Ba O Ba O O O Ba", "tags": "10000010011110101010001000001111110011000001101000111111111011110110100012221221221222211111122111212121121212221121112221122111221221211122122111111111", "positions_angstrom": [[2.448, 3.282, 11.585], [4.351, 6.326, 8.748], [2.448, 8.462, 7.899], [2.838, 4.144, 6.059], [7.627, 9.33, 5.201], [5.653, 1.527, 7.649], [5.083, 0.817, 9.019], [7.677, 0.293, 5.896], [6.146, 0.677, 6.329], [7.201, 6.096, 14.471], [3.949, 7.612, 15.294], [4.076, 6.516, 10.33], [0.464, 5.071, 12.833], [7.079, 5.138, 6.002], [6.339, 7.336, 11.728], [1.261, 4.443, 6.309], [1.946, 4.112, 10.303], [0.442, 7.311, 6.25], [4.836, 9.112, 10.448], [1.574, 8.473, 6.516], [0.241, 3.421, 5.508], [9.214, 2.897, 5.824], [4.812, 3.063, 17.133], [8.537, 1.519, 5.165], [8.112, 7.9, 5.832], [5.745, 7.101, 8.59], [7.882, 7.853, 7.452], [10.353, 6.924, 7.701], [9.803, 4.292, 10.523], [8.228, 9.176, 11.315], [0.183, 7.593, 9.123], [7.904, 7.534, 11.288], [4.254, 3.731, 13.142], [0.547, 6.296, 9.996], [7.291, 6.694, 8.442], [4.309, 4.074, 6.738], [4.03, 7.687, 12.637], [4.774, 7.69, 11.238], [3.362, 9.729, 8.247], [4.557, 2.524, 7.05], [8.149, 4.062, 5.44], [8.451, 0.153, 7.314], [8.473, 1.536, 8.182], [9.631, 8.776, 9.36], [4.012, 10.251, 9.619], [7.405, 5.312, 7.593], [1.544, 8.433, 9.211], [3.285, 7.091, 7.814], [7.002, 2.208, 8.252], [9.685, 7.836, 5.397], [6.918, 9.637, 15.363], [8.213, 4.866, 14.518], [8.019, 6.764, 9.846], [9.004, 6.631, 12.067], [4.826, 2.492, 13.944], [9.377, 9.985, 10.388], [1.677, 0.374, 11.751], [8.855, 0.891, 9.688], [0.191, 10.322, 11.242], [4.376, 4.826, 8.172], [9.59, 5.047, 12.027], [4.097, 3.175, 11.529], [1.515, 1.997, 11.764], [0.64, 4.715, 9.57], [0.984, 4.418, 7.929], [2.84, 0.266, 10.578], [2.042, 10.134, 13.097], [9.368, 2.627, 7.422], [2.089, 1.472, 17.938], [7.318, 6.586, 5.267], [1.026, 5.926, 5.671], [5.529, 4.662, 5.812], [1.303, 10.167, 18.593], [3.808, 6.412, 21.012], [6.295, 1.166, 22.772], [3.808, 9.911, 21.014], [6.153, 2.781, 18.572], [6.337, 6.412, 20.815], [1.09, 6.408, 20.836], [5.316, 6.179, 17.057], [6.294, 4.663, 22.769], [3.495, 1.158, 22.832], [7.388, 1.297, 18.009], [8.735, 8.16, 22.835], [1.049, 4.658, 22.792], [6.295, 8.168, 22.765], [9.064, 2.905, 21.02], [5.141, 1.1, 19.242], [6.513, 10.103, 18.656], [4.233, 8.092, 17.229], [8.359, 9.102, 15.892], [10.253, 4.736, 19.169], [2.912, 6.74, 17.905], [6.337, 9.919, 20.811], [2.346, 6.409, 22.415], [2.581, 3.939, 13.133], [1.19, 6.268, 18.76], [5.419, 6.969, 14.075], [10.182, 1.157, 21.315], [0.98, 4.103, 14.71], [7.588, 9.91, 22.4], [0.275, 8.164, 19.157], [1.091, 9.91, 20.834], [5.091, 4.69, 19.197], [2.311, 4.416, 18.686], [2.346, 2.908, 22.415], [0.843, 2.246, 14.656], [10.179, 4.657, 21.318], [5.39, 8.117, 19.018], [7.587, 6.41, 22.402], [2.346, 9.909, 22.416], [9.064, 9.908, 21.018], [10.406, 1.171, 19.215], [5.848, 9.557, 16.694], [6.339, 2.908, 20.812], [9.118, 4.864, 17.207], [0.075, 3.46, 16.938], [7.546, 4.34, 18.456], [7.587, 2.906, 22.401], [3.495, 8.159, 22.831], [4.926, 4.662, 21.296], [3.792, 4.774, 17.347], [6.493, 6.174, 18.68], [1.092, 2.903, 20.833], [3.81, 2.91, 21.016], [9.363, 8.256, 17.441], [0.951, 2.888, 18.675], [6.303, 8.755, 14.176], [4.925, 8.163, 21.294], [4.927, 1.161, 21.295], [8.047, 6.634, 17.505], [1.05, 8.161, 22.792], [8.733, 4.656, 22.833], [0.05, 6.493, 17.154], [10.18, 8.159, 21.317], [8.128, 9.016, 18.743], [7.922, 3.812, 15.719], [0.25, 9.717, 17.005], [1.051, 1.161, 22.792], [8.737, 1.156, 22.834], [9.714, 5.293, 15.081], [9.065, 6.409, 21.023], [3.494, 4.661, 22.83], [7.122, 0.634, 14.808], [9.338, 1.256, 16.059], [6.758, 1.621, 12.65], [4.959, 5.121, 13.345], [3.303, 1.215, 15.675], [2.606, 4.58, 15.75], [8.454, 4.222, 12.952], [2.988, 9.513, 17.696], [1.74, 7.787, 13.887]]}, "structure_after_r2SCAN": {"cell_angstrom": [10.5, 10.5, 28.0], "elements": "Si Si Si O O Si O Si O O O O O Si O Si O Si O O O Si O O Si O O O O O Si Si Si O Si Si O Si O O O O Si O Si O O O O O Si Si O O O Si Si O O O Si O O Si O O O O O O O O Hf O O O Hf O O O O O O O O O O O Hf Hf O O O O Hf O Hf Hf Hf Hf Hf O O O O Hf O Hf O Hf Hf O O O O Hf O O Hf O Hf Hf Hf O O Hf Hf O Hf Hf O O O O Hf O O O O O O O O O Ba Ba O Ba O O O Ba", "tags": "10000010011110101010001000001111110011000001101000111111111011110110100012221221221222211111122111212121121212221121112221122111221221211122122111111111", "positions_angstrom": [[2.501, 3.352, 11.523], [4.351, 6.326, 8.748], [2.448, 8.462, 7.899], [2.838, 4.144, 6.059], [7.627, 9.33, 5.201], [5.653, 1.527, 7.649], [5.097, 0.81, 9.005], [7.677, 0.293, 5.896], [6.146, 0.677, 6.329], [7.22, 6.141, 14.35], [3.944, 7.93, 15.192], [4.076, 6.519, 10.328], [0.522, 5.04, 12.708], [7.079, 5.138, 6.002], [6.364, 7.345, 11.649], [1.261, 4.443, 6.309], [1.966, 4.177, 10.254], [0.442, 7.311, 6.25], [4.86, 9.092, 10.394], [1.574, 8.473, 6.516], [0.241, 3.421, 5.508], [9.214, 2.897, 5.824], [4.971, 3.371, 16.895], [8.537, 1.519, 5.165], [8.112, 7.9, 5.832], [5.745, 7.101, 8.59], [7.882, 7.853, 7.452], [10.353, 6.924, 7.701], [9.789, 4.288, 10.455], [8.296, 9.168, 11.298], [0.173, 7.611, 9.118], [7.93, 7.538, 11.271], [4.361, 3.887, 12.977], [0.523, 6.315, 9.989], [7.291, 6.694, 8.442], [4.309, 4.074, 6.738], [4.056, 7.783, 12.625], [4.79, 7.693, 11.234], [3.362, 9.729, 8.247], [4.557, 2.524, 7.05], [8.149, 4.062, 5.44], [8.451, 0.153, 7.314], [8.473, 1.536, 8.182], [9.66, 8.838, 9.301], [4.032, 10.24, 9.612], [7.405, 5.312, 7.593], [1.552, 8.423, 9.213], [3.285, 7.091, 7.814], [7.002, 2.208, 8.252], [9.685, 7.836, 5.397], [7.081, 9.778, 15.111], [8.271, 4.963, 14.433], [8.068, 6.784, 9.813], [9.03, 6.625, 12.03], [5.016, 2.693, 13.779], [9.414, 10.003, 10.381], [1.715, 0.446, 11.725], [8.865, 0.911, 9.682], [0.238, 10.361, 11.207], [4.376, 4.826, 8.172], [9.619, 5.052, 11.968], [4.149, 3.271, 11.391], [1.557, 2.066, 11.669], [0.635, 4.736, 9.554], [0.984, 4.418, 7.929], [2.879, 0.283, 10.565], [2.09, 10.26, 13.088], [9.368, 2.627, 7.422], [2.282, 1.777, 17.726], [7.318, 6.586, 5.267], [1.026, 5.926, 5.671], [5.529, 4.662, 5.812], [1.449, 10.479, 18.377], [4.01, 6.731, 20.767], [6.497, 1.485, 22.526], [4.01, 10.231, 20.769], [6.333, 3.09, 18.317], [6.539, 6.732, 20.569], [1.292, 6.727, 20.59], [5.508, 6.503, 16.724], [6.496, 4.983, 22.524], [3.697, 1.478, 22.587], [7.556, 1.604, 17.758], [8.936, 8.479, 22.59], [1.251, 4.978, 22.546], [6.497, 8.488, 22.519], [9.266, 3.224, 20.775], [5.329, 1.421, 18.988], [6.7, 10.416, 18.428], [4.384, 8.432, 17.062], [8.548, 9.279, 15.612], [10.438, 5.048, 18.918], [3.146, 7.043, 17.785], [6.538, 10.238, 20.565], [2.548, 6.728, 22.17], [2.686, 4.0, 13.051], [1.385, 6.575, 18.522], [5.438, 7.065, 14.108], [10.384, 1.476, 21.07], [1.087, 4.253, 14.634], [7.789, 10.23, 22.154], [0.457, 8.471, 18.912], [1.293, 10.23, 20.589], [5.262, 5.026, 18.929], [2.486, 4.719, 18.439], [2.548, 3.227, 22.169], [1.036, 2.394, 14.567], [10.381, 4.976, 21.072], [5.594, 8.419, 18.792], [7.789, 6.729, 22.156], [2.548, 10.229, 22.17], [9.266, 10.227, 20.773], [10.577, 1.486, 18.96], [6.042, 9.809, 16.466], [6.541, 3.228, 20.567], [9.292, 5.153, 17.051], [0.268, 3.761, 16.696], [7.72, 4.669, 18.293], [7.789, 3.226, 22.156], [3.696, 8.478, 22.586], [5.128, 4.981, 21.05], [3.973, 5.079, 17.121], [6.653, 6.494, 18.433], [1.294, 3.223, 20.588], [4.012, 3.23, 20.771], [9.556, 8.546, 17.206], [1.15, 3.185, 18.439], [6.417, 8.788, 14.037], [5.127, 8.482, 21.048], [5.129, 1.481, 21.05], [8.248, 6.927, 17.317], [1.252, 8.48, 22.547], [8.935, 4.976, 22.588], [0.266, 6.798, 16.888], [10.382, 8.479, 21.072], [8.332, 9.366, 18.471], [8.051, 3.952, 15.676], [0.433, 10.011, 16.764], [1.253, 1.48, 22.547], [8.939, 1.475, 22.588], [9.77, 5.483, 14.904], [9.266, 6.728, 20.778], [3.695, 4.98, 22.585], [7.275, 0.744, 14.483], [9.438, 1.492, 15.851], [6.857, 1.808, 12.384], [4.986, 5.315, 13.142], [3.495, 1.407, 15.495], [2.747, 4.923, 15.551], [8.492, 4.228, 12.895], [3.157, 9.842, 17.526], [1.745, 7.932, 13.936]]}, "run_times": ["melt and quench of 2 cells with the learned potential PET-MAD, 64 runs (152 atoms): 2,449 to 5,325 s each on 4 vCPUs (AMD EPYC, Intel Xeon).", "r²SCAN relaxation, 127 runs (152 atoms): 85 to 1,193 s each on 16 vCPUs (AMD EPYC, Intel Xeon).", "HSE06 single point, 4 runs (152 atoms): 328 to 542 s each on 16 vCPUs (AMD EPYC)."]}